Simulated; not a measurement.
{"formula": "Ta2Co3Au2", "space_group": "R-3m", "property": "orbital make-up of the electronic states", "method": {"name": "r²SCAN, with Löwdin's projections of the states", "program": "our DFT code", "known_error": "In our tests on 61 crystals, our DFT code and VASP agreed within 0.05 eV on a centre and 1 point on a share nine times in ten, but another choice of orbitals often changes a share by 10 to 60% of itself, and typically moves a centre by 0.1 eV, or by 0.3 for an early metal's d and 0.7 for a metal's p."}, "notes": ["Our DFT code projects the states on free atoms' orbitals, made orthogonal by Löwdin's method, and our own script averages over energy, so counts and shares are approximate.", "A shell's centre is the mean energy of the middle 80% of its filled states, over all its element's atoms, and its marks are the means around their 10% and 90% points. Its count includes its share of the bonds, so a formally empty shell has one too.", "Energies are from the Fermi level, and states are counted down to −12 eV, or −17 for Ta 5d. A shell may have gaps between its marks, so its centre is a mean and needn't be a level. Weight in a distant band can pull a mark far out, and the centre too.", "Densities of states are of both spins, and are converged to about 5%, except beside narrow peaks and in dips. Those at the Fermi level are averaged over about 0.1 eV, so beside a steep edge they take in its tail.", "The rest of the states lies in shells that aren't named, such as most elements' outer s, or in no orbital, as between the atoms. Most metals' empty p shells aren't projected on, so their neighbours' counts and shares take in part of that weight.", "These states are calculated without spin–orbit coupling, which would split Au 5d and Ta 5d.", "The remaining notes are on the crystal's structure and ground state.", "r²SCAN puts the magnetic metals Cr, Fe and Co too low in energy beside many of their compounds, so one that has been made can seem unstable, most of all where that element is among its competing phases.", "r²SCAN can give a metal moments that are too large, or that the real one lacks, and can choose the wrong order."], "caution": "The crystal's structure or ground state is in some doubt; see the notes after the results.", "structure": {"cell": {"a": 4.274, "c": 19.97}, "sites": [["Ta", "6c", 0, 0, 0.3844], ["Co", "3a", 0, 0, 0], ["Co", "6c", 0, 0, 0.2618], ["Au", "6c", 0, 0, 0.1303]], "relaxed_in": "r²SCAN", "starting_structure": "a calculated one from the Alexandria database"}, "values": {"filled_shells": {"Ta 5d": {"electrons_per_atom": 4.1, "centre_eV": -2.77, "lower_mark_eV": -5.6, "upper_mark_eV": -0.6}, "Co 3d": {"electrons_per_atom": 7.8, "centre_eV": -2.23, "lower_mark_eV": -4.3, "upper_mark_eV": -0.8}, "Au 5d": {"electrons_per_atom": 9.6, "centre_eV": -4.91, "lower_mark_eV": -6.2, "upper_mark_eV": -2.5}}, "states_at_the_fermi_level_per_eV_per_atom": 0.47, "mean_states_per_eV_per_atom_in_ranges_from_the_fermi_level": {"−1.5 to 0 eV": 1.09, "−0.3 to 0 eV": 0.61, "0 to 0.3 eV": 0.35, "0 to 1.5 eV": 0.47}, "shares_at_the_fermi_level_percent": {"Co 3d": 40, "Ta 5d": 30, "Au 5d": 6, "the rest": 24}, "states_at_the_fermi_level_per_eV_per_atom_of_its_element": {"Ta 5d": 0.49, "Co 3d": 0.45, "Au 5d": 0.1}}, "ground_state": {"method": "r²SCAN", "program": "our DFT code", "energy_above_hull_meV_per_atom": 63, "magnetic_order": "ferrimagnetic", "kind_of_order_is_decided_in_this_method": false}, "notes_on_the_results": {"notes": ["Within 1.5 eV of the Fermi level the density of states, per eV and atom and averaged over about 0.1 eV, is highest (1.90) at the lower end of that range. Within 1.5 eV of the Fermi level it is lowest (0.32) at +0.95 eV.", "The remaining notes are on the crystal's structure and ground state.", "The magnetic order is undecided, since most of the net moment is that of Co spins, alone or in chains or layers, on which the other spins' couplings largely cancel, and no order was obtained that differs only in that these alternate.", "In its magnetic order, a distortion shifts atoms by up to 0.02 Å, which is averaged out in the structure that is given."]}, "run_times": {"this_property": ["Our DFT code, r²SCAN single point with density of states (7 atoms, 10×10×10 k-mesh, 18×18×18 k-mesh for the density of states, spin-polarised): 2.3 min on 16 vCPUs (AMD EPYC)."]}}